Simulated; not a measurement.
{"formula": "Sc6PdAl5", "space_group": "Cmmm", "property": "plasma frequency and Fermi velocity", "method": {"name": "r²SCAN", "program": "The DFT code and BoltzTraP2 26.3.1", "known_error": "In our tests on 28 metals, its plasma frequencies missed the measured ones by 13% in the median and were mostly too high, most of all in the magnets Fe and FeSn, at 1.7 and 2.6 times the measured."}, "notes": ["BoltzTraP2 interpolated the bands from 1050 irreducible k-points. The sums over the Fermi surface are at 300 K, without spin–orbit coupling. The plasma frequency is Drude's, unscreened. All electrons are taken to have one mean free path λ, which isn't calculated. Correlations that make electrons heavier are left out."], "values": {"plasma_frequency_eV": 2.64, "rms_fermi_velocity_1e5_m_per_s": 2.9, "resistivity_times_mean_free_path_1e-16_ohm_m2": 22.7, "lowest_plasma_frequency_eV": 2.03, "highest_plasma_frequency_eV": 3.13, "resistivity_times_mean_free_path_along_best_axis_1e-16_ohm_m2": 16.1, "resistivity_times_mean_free_path_along_worst_axis_1e-16_ohm_m2": 40.0}, "structure": {"cell": {"a": 4.747, "b": 14.238, "c": 6.791}, "sites": [["Sc", "4k", 0, 0, 0.2466], ["Sc", "8n", 0, 0.3358, 0.2471], ["Pd", "2b", 0.5, 0, 0], ["Al", "2c", 0.5, 0, 0.5], ["Al", "4i", 0, 0.1673, 0], ["Al", "4j", 0, 0.1693, 0.5]], "relaxed_in": "r²SCAN", "starting_structure": "a calculated one from the Alexandria database"}, "ground_state": {"method": "r²SCAN", "program": "dft", "energy_above_hull_meV_per_atom": 41, "magnetic_order": "none"}, "notes_on_the_results": {"notes": ["The plasma frequency is 3.13 eV along c, 2.65 along a and 2.03 along b, with a root mean square of 2.64. On their own k-mesh, these sums have 0.61 states per eV and atom at the Fermi level.", "The resistivity times λ is 16.1 × 10⁻¹⁶ Ω m² along c, 22.1 along a and 40.0 along b, with a harmonic mean of 22.7."]}, "run_times": {"this_property": ["r²SCAN single point with band energies, 7 runs (12 atoms, 192 k-points): from 8 s (bands at 70 k-points) to 25 s (bands at 1,050 k-points) on 16 vCPUs (AMD EPYC), summing to 1.9 min.", "BoltzTraP2, band interpolation and Boltzmann transport, 4 runs (12 atoms, 7 bands): from 2 s (168 irreducible k-points) to 6 s (1,050 irreducible k-points) on 4 vCPUs (AMD EPYC), summing to 15 s.", "Together these used 31 vCPU-minutes."]}}